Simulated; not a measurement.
{"formula": "Na2BaPa2O7", "space_group": "I4/mmm", "property": "elastic stiffness", "method": {"name": "r²SCAN, from the stresses under strains of about 1% with the atoms relaxed, at 0 K", "program": "dft", "known_error": "In our tests of r²SCAN on semiconductors and insulators without moments, the bulk modulus was typically 6% from the measured one (167 crystals), and the shear modulus 4%, mostly too high (57), but no tested crystal had Pa."}, "notes": ["The constants are the independent ones, in Voigt's notation, with x along a and y in the plane of a and b.", "The first three moduli are a polycrystal's, as Hill's means of Reuss's and Voigt's bounds, and they give the sound speeds and the Debye temperature. The hydrostatic bulk modulus is a single crystal's, in the limit of zero pressure. The minimum conductivity is Cahill's estimate of what vibrations alone would carry in the same solid fully disordered, at high temperature, and isn't the crystal's.", "An elastically stable crystal can still have unstable vibrations.", "The values leave out spin–orbit coupling.", "The remaining notes are on the crystal's structure and ground state.", "Few compounds of Pa have been made, so a missing competing phase is likelier than usual.", "Where empty 5f levels set the gap, that in r²SCAN can be far narrower than a hybrid functional's, and we haven't tested it against measurement.", "With spin–orbit coupling a gap in r²SCAN is usually too narrow, so it needn't be nearer the real one than the gap without."], "values": {"bulk_modulus_GPa": 88.7, "shear_modulus_GPa": 45.9, "young_modulus_GPa": 117, "poisson_ratio": 0.28, "elastically_stable": true, "elastic_constants_GPa": {"C11": 216, "C12": 72.9, "C13": 56.7, "C33": 85.5, "C44": 42.8, "C66": 45.3}, "density_g_per_cm3": 6.39, "hydrostatic_bulk_modulus_GPa": 78.4, "bulk_modulus_bounds_GPa": [78.4, 98.9], "shear_modulus_bounds_GPa": [43.4, 48.3], "universal_anisotropy_index": 0.82, "bulk_over_shear_modulus": 1.93, "young_moduli_along_x_y_z_GPa": [172, 172, 63.3], "linear_compressibilities_along_x_y_z_per_TPa": [1.57, 1.57, 9.61], "longitudinal_sound_speed_km_per_s": 4.84, "transverse_sound_speed_km_per_s": 2.68, "mean_sound_speed_km_per_s": 2.98, "debye_temperature_K": 350, "minimum_lattice_thermal_conductivity_W_per_m_K": 0.88}, "structure": {"cell": {"a": 4.398, "c": 20.338}, "sites": [["Na", "4d", 0, 0.5, 0.25], ["Ba", "2a", 0, 0, 0], ["Pa", "4e", 0, 0, 0.391], ["O", "2b", 0, 0, 0.5], ["O", "4e", 0, 0, 0.2901], ["O", "8g", 0, 0.5, 0.0969]], "relaxed_in": "r²SCAN", "starting_structure": "a calculated one from the Alexandria database"}, "ground_state": {"method": "r²SCAN", "program": "dft", "energy_above_hull_meV_per_atom": 7, "magnetic_order": "none"}, "run_times": {"this_property": ["r²SCAN relaxation in a fixed cell for the elastic constants, 4 runs (12 atoms, 100 k-points): from 8 s to 18 s (both of those: 5 steps) on 16 vCPUs, summing to 56 s.", "r²SCAN relaxation in a fixed cell for the elastic constants (12 atoms, 100 k-points, 3 steps): 16 s on 4 vCPUs (Intel Xeon).", "Together these used 16 vCPU-minutes."]}}